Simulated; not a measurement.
{"formula": "NiPS", "space_group": "P2_13", "property": "magnetic ordering temperature, exchange couplings and magnons", "method": {"name": "r²SCAN linear response, with a classical Monte Carlo", "program": "The DFT code and UppASD 6.0.2"}, "notes": ["The spins are turned slightly, with all the electrons free to relax, and the energy is mapped on E = −Σ J e·e over pairs of unit vectors, so a positive J favours parallel spins.", "The Curie–Weiss temperature is much rougher than an ordering temperature, and can have the wrong sign where couplings compete.", "A coupling's neighbours are the number of such pairs that an atom of its first site has, on average.", "The remaining notes are on the crystal's structure and ground state.", "A real form can lie above another if it is made at high pressure or temperature. DFT can also misrank two forms, as r²SCAN puts rutile above anatase, and hcp Co above bcc."], "caution": "Some of these results are doubtful; see the notes after them.", "structure": {"cell": {"a": 5.54}, "sites": [["Ni", "4a", 0.0056, 0.0056, 0.0056], ["P", "4a", 0.6111, 0.6111, 0.6111], ["S", "4a", 0.3887, 0.3887, 0.3887]], "relaxed_in": "r²SCAN", "starting_structure": "a measured one from the Crystallography Open Database"}, "values": {"curie_temperature_K": 113, "mean_field_temperature_K": 151, "curie_weiss_temperature_K": 151, "model_keeps_the_order": true, "magnon_bandwidth_meV": 200, "mean_spins_with_what_they_induce_μB": {"Ni": 0.58}, "chief_couplings": [{"pair": "Ni–Ni", "distance_Å": 3.87, "neighbours": 6, "J_meV": 4.13}, {"pair": "Ni–Ni", "distance_Å": 3.96, "neighbours": 6, "J_meV": 0.79}, {"pair": "Ni–Ni", "distance_Å": 5.54, "neighbours": 6, "J_meV": 2.29}, {"pair": "Ni–Ni", "distance_Å": 6.71, "neighbours": 6, "J_meV": 0.73}, {"pair": "Ni–Ni", "distance_Å": 6.76, "neighbours": 6, "J_meV": -0.9}, {"pair": "Ni–Ni", "distance_Å": 7.83, "neighbours": 6, "J_meV": -0.93}, {"pair": "Ni–Ni", "distance_Å": 7.83, "neighbours": 6, "J_meV": -0.17}]}, "ground_state": {"method": "r²SCAN", "program": "dft", "energy_above_hull_meV_per_atom": 32, "magnetic_order": "ferromagnetic", "kind_of_order_is_decided_in_this_method": false}, "notes_on_the_results": {"notes": ["In this calculation it is a metal.", "All of one atom's couplings add up to: Ni +39.0 meV. The model fades them out between 12 and 24 Å, and each sum is of the faded ones, though the chief couplings are given whole.", "In the model this order is stable against every small turn, so no spiral, canting or other order lies lower. But the DFT code, with all the couplings that its k-mesh gives and none faded out, warned that the order is unstable. So it is doubtful that the order holds, though the model keeps it.", "Moments this small change their size as they turn, which the model leaves out, so the temperatures may be wrong by a factor of two or more. Couplings that oppose this order cancel 43% of those that favour it. The Monte Carlo's figure is sensitive to errors in that share.", "The magnons are from linear spin-wave theory without anisotropy, and the stiffness D of ħω = Dq² is 287 meV Å². That is an exchange stiffness A of 1.6 pJ/m. But the long waves depend too much on distant couplings for that to be given as a value. The higher magnons would be broadened by the electrons' spin flips. The model holds these small moments at a fixed size, so its magnons may be far off.", "The response is on a k-mesh of 729 points, with a smearing of 0.1 eV.", "A metal's distant couplings converge slowly. In our test on 142 metals of up to 16 atoms, by the force theorem, a k-mesh 1.5 times as fine, with the couplings faded out by 36 Å, changed the mean-field temperature by a median 1%. It changed those stiffnesses and magnon speeds that we would give as values by a median 3%, and one in ten by over 14%, and it reversed the order's stability against small turns in 9 of the metals.", "The remaining notes are on the crystal's structure and ground state.", "The crystal lies 32 meV per atom above another structure of this formula, one built by analogy with a form of PdPS, in space group Pbcn.", "The magnetic order is undecided, since the lowest states are too close to rank with confidence. DFT often gives a metal weak moments that the real one lacks, so this one's may not be real."]}, "run_times": {"this_property": ["r²SCAN single point (12 atoms, 5×5×5 k-mesh, spin-polarised, light settings): 9 s on 4 vCPUs (AMD EPYC).", "r²SCAN single point with exchange couplings (12 atoms, 9×9×9 k-mesh, spin-polarised): 18 min on 8 vCPUs (Intel Xeon).", "UppASD, classical Heisenberg Monte Carlo temperature scan with the model's ground state and spin waves (4 spins and 2,816 couplings per cell, supercells of some thousands of spins): 5.2 min on 4 vCPUs (AMD EPYC).", "Together these used 2.7 vCPU-hours."]}}